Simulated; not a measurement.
{"formula": "C10H9NO3", "space_group": "P-1", "property": "band gap", "method": {"name": "HSE06, without phonons or spin–orbit coupling, but for the values that name the coupling", "program": "dft", "known_error": "In our tests on crystals of molecules or rare-gas atoms, HSE06's gap was 2 to 4.6 eV narrower than our G₀W₀'s and 3.8 narrower than one measured band gap, though 0.3 above one edge of absorption."}, "notes": ["Coordinates of k are in the reciprocal axes of the conventional cell."], "values": {"band_gap_eV": 4.8, "gap_type": "indirect", "valence_top_at": "Γ", "conduction_bottom_at": "zone-boundary point k = (0, 0, 0.5)", "least_direct_gap_eV": 4.84, "least_direct_gap_at": "Γ", "band_gap_with_spin_orbit_eV": 4.8}, "structure": {"cell": {"a": 5.9, "b": 7.273, "c": 10.082, "alpha": 96.87, "beta": 95.84, "gamma": 101.8}, "sites": [["C", "2i", 0.0456, 0.0142, 0.2949], ["C", "2i", 0.1093, 0.3188, 0.7592], ["C", "2i", 0.0696, 0.838, 0.2369], ["C", "2i", 0.1285, 0.7649, 0.5915], ["C", "2i", 0.1548, 0.9657, 0.648], ["C", "2i", 0.2117, 0.2063, 0.315], ["C", "2i", 0.307, 0.2985, 0.6986], ["C", "2i", 0.2815, 0.2635, 0.1818], ["C", "2i", 0.3333, 0.1208, 0.6432], ["C", "2i", 0.4436, 0.764, 0.9696], ["H", "2i", 0.09, 0.4577, 0.802], ["H", "2i", 0.1534, 0.465, 0.4261], ["H", "2i", 0.2248, 0.82, 0.1926], ["H", "2i", 0.2827, 0.8151, 0.968], ["H", "2i", 0.373, 0.2064, 0.3798], ["H", "2i", 0.4065, 0.6121, 0.9742], ["H", "2i", 0.4409, 0.4229, 0.6931], ["H", "2i", 0.4287, 0.1618, 0.9452], ["H", "2i", 0.4865, 0.1062, 0.5956], ["O", "2i", 0.1834, 0.3531, 0.1106], ["O", "2i", 0.2655, 0.6936, 0.5278], ["O", "2i", 0.4698, 0.1975, 0.1553], ["N", "2i", 0.0794, 0.329, 0.3799]], "relaxed_in": "r²SCAN+rVV10", "starting_structure": "a measured one from the Crystallography Open Database"}, "ground_state": {"method": "r²SCAN+rVV10", "program": "dft", "energy_above_hull_meV_per_atom": 195, "band_gap_eV": 3.92, "magnetic_order": "none"}, "notes_on_the_results": {"notes": ["Spin–orbit coupling doesn't change the gap in r²SCAN on this structure, and so is taken not to change HSE06's.", "The remaining notes are on the crystal's structure and ground state.", "Its volume ends 7% smaller than in the measured structure from which it began. The calculation leaves out thermal and zero-point expansion."]}, "run_times": {"this_property": ["HSE06 single point with band energies (46 atoms, 18 k-points, bands at 9 k-points): 39 s on 16 vCPUs (Intel Xeon).", "r²SCAN single point, 2 runs (46 atoms): 5 s (24 k-points) and 8 s (105 k-points) on 16 vCPUs.", "r²SCAN single point with band energies, 3 runs (46 atoms, 24 k-points): from 5 s (bands at 30 k-points) to 14 s (bands at 74 k-points) on 16 vCPUs (AMD EPYC), summing to 29 s.", "r²SCAN+SOC single point with band energies (46 atoms, 24 k-points, with a search for the band edges over many further k-points): 22 s on 16 vCPUs (Intel Xeon).", "Together these used 27 vCPU-minutes.", "Of these, the runs added for a study of the band edges with spin–orbit coupling (methods run: r²SCAN, r²SCAN+SOC) used 17 vCPU-minutes.", "A calculation may also rest on runs that weren't added for it."]}}